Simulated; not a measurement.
{"formula": "AuSnIrSe3", "space_group": "Cmcm", "property": "relaxed structure and formation energy", "method": {"name": "r²SCAN", "program": "dft", "known_error": "On compounds other than oxides and halides in our tests, it missed measured formation enthalpies by 0.06 eV per atom and volumes by 1.6% on average. Its competing phases and elements may have used any of our builds. Put on one zero, their energies agreed within 0.13 meV per atom in nine of ten, but about one magnetic run in fifty ended in another state."}, "notes": ["A learned potential took the relaxation's first steps, and DFT finished it. No distortion of lower symmetry was looked for, except any that an order of spins or orbitals brings, so the crystal may be unstable against one.", "The values with spin–orbit coupling rest on a further run, with no atom moved. All the others leave it out.", "The hull is built from a list of measured and predicted phases of these elements, in the same method. Most of those were relaxed by a learned potential and then loosely by DFT, which in a few left the potential's cell as it was.", "In our tests the cohesive energies of 22 transition metals missed by 0.4 eV per atom on average, and a compound carries its elements' errors in proportion.", "The states at the Fermi level are averaged over about 0.1 eV.", "A label such as Se1 counts that element's sites, in the structure's order.", "Our list of phases has no other structure of this formula, so none was compared."], "values": {"formation_energy_eV_per_atom": -0.273, "energy_above_hull_meV_per_atom": 116, "cohesive_energy_eV_per_atom": 3.84, "band_gap_eV": 0.0, "states_at_fermi_level_per_eV_per_atom": 0.42, "unenhanced_sommerfeld_coefficient_mJ_per_K2_per_mol_of_atoms": 1.0, "density_g_per_cm3": 8.87, "volume_Å3_per_atom": 23.23, "magnetic_order": "none", "formation_energy_with_spin_orbit_eV_per_atom": -0.268, "band_gap_with_spin_orbit_eV": 0.0, "states_at_fermi_level_with_spin_orbit_per_eV_per_atom": 0.43, "dimensions_of_bonding": 3, "is_polar": false, "nearest_neighbours_Å": {"Ir–Se": 2.51, "Au–Se": 2.55, "Sn–Se": 2.75}, "neighbours": {"Au": "2 Se at 2.55 Å and 2 Sn at 2.75 Å", "Sn": "4 Se (2 at 2.75 and 2 at 2.84 Å) and 2 Au at 2.75 Å [SnSe₄, all to one side, with angles of 74, 87 and 136°]", "Ir": "6 Se at 2.51 Å [IrSe₆ octahedron, angles 82 to 98°]", "Se1": "2 Ir at 2.51 Å and 2 Sn at 2.75 Å", "Se2": "2 Ir at 2.51 Å, 1 Au at 2.55 Å and 1 Sn at 2.84 Å"}, "shortest_distances_of_other_pairs_Å": {"Au–Au": 3.79, "Sn–Sn": 3.79, "Ir–Ir": 3.79}, "lowest_mixture_of_other_formulas": [{"formula": "SnIr2Se5", "space_group": "P2/m", "share_of_atoms": 0.556, "formation_energy_eV_per_atom": -0.466, "structure_is_from": "the Materials Project"}, {"formula": "SnSe2", "space_group": "P-3m1", "share_of_atoms": 0.167, "formation_energy_eV_per_atom": -0.426, "structure_is_from": "the Materials Project"}, {"formula": "Au", "share_of_atoms": 0.167}, {"formula": "Sn3Ir2Se3", "space_group": "R-3", "share_of_atoms": 0.111, "formation_energy_eV_per_atom": -0.529, "structure_is_from": "the Materials Project"}], "energy_above_that_mixture_meV_per_atom": 116}, "structure": {"cell": {"a": 3.79, "b": 15.283, "c": 9.627}, "sites": [["Au", "4c", 0, 0.3065, 0.25], ["Sn", "4c", 0, 0.6759, 0.25], ["Ir", "4a", 0, 0, 0], ["Se", "4c", 0, 0.0457, 0.25], ["Se", "8f", 0, 0.3935, 0.0241]], "relaxed_in": "r²SCAN", "before_relaxation": {"source": "a calculated one from the Open Quantum Materials Database", "space_group": "Cmcm", "cell": {"a": 3.839, "b": 15.214, "c": 9.782}, "sites": [["Au", "4c", 0, 0.3138, 0.25], ["Sn", "4c", 0, 0.6793, 0.25], ["Ir", "4a", 0, 0, 0], ["Se", "4c", 0, 0.0463, 0.25], ["Se", "8f", 0, 0.3931, 0.0208]]}}, "notes_on_the_results": {"notes": ["Through its 4 Se, Sn shares edges with 4 Ir, and corners with 2 Sn (Sn–Se–Sn 87°). Through its 6 Se, Ir shares edges with 4 Sn and 2 Ir, and corners with 2 Ir (Ir–Se–Ir 148°). That count leaves out Au.", "The formation energy is relative to fcc Au, grey Sn, fcc Ir and trigonal Se.", "No lower state came from starting with parallel or opposed spins."]}, "run_times": {"relaxation_and_ground_state": ["The learned potential PET-MAD, first guess at the structure, which DFT may not use (12 atoms): 14 s on 4 vCPUs (AMD EPYC).", "r²SCAN single point, 6 runs (12 atoms): from 13 s (120 k-points, light settings) to 29 s (120 k-points, spin-polarised, light settings) on 4 vCPUs (AMD EPYC), summing to 2.0 min.", "r²SCAN single point, 6 runs: from 10 s (12 atoms, 120 k-points, spin-polarised, light settings) to 28 s (24 atoms, 72 k-points, spin-polarised, light settings) on 16 vCPUs (AMD EPYC), summing to 1.9 min.", "r²SCAN relaxation (12 atoms, 144 k-points, 8 steps): 17 s on 16 vCPUs (AMD EPYC).", "r²SCAN single point with band energies (12 atoms, 192 k-points, bands at 181 k-points): 20 s on 16 vCPUs (AMD EPYC).", "r²SCAN single point with density of states (12 atoms, 81 k-points, 648-point k-mesh for the density of states): 15 s on 16 vCPUs (AMD EPYC).", "r²SCAN+SOC single point with density of states (12 atoms, 81 k-points, 648-point k-mesh for the density of states): 43 s on 16 vCPUs (AMD EPYC).", "Together these used 65 vCPU-minutes."]}}